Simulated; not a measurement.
{"formula": "LiHoGe", "space_group": "P-62m", "property": "Seebeck coefficient against doping and temperature", "of": {"carriers": "electrons"}, "method": {"name": "Boltzmann equation at a constant relaxation time, on r²SCAN's bands with spin–orbit coupling", "program": "VASP 6.6.1 and BoltzTraP2 26.3.1", "known_error": "In our tests on six undoped semimetals at 300 K, it had the wrong sign in four, and missed the measured coefficients by 9 to 177 μV/K. In later tests with our DFT code on ScAs and WSi₂, whose bands overlap by over 1 eV, it had the right signs, and missed their small coefficients by up to 7 μV/K. Our only test on a doped crystal whose bands overlap by over 0.1 eV in r²SCAN was Cu₃SbSe₄, which is really a semiconductor, and there it missed measured coefficients by up to 340 μV/K."}, "notes": ["The bands are VASP's, with its own PAW files, since our DFT code can't give spin–orbit coupling with the PAW files that we made to hold 4f in the core. So their gap without the coupling can differ from the ground state's.", "BoltzTraP2 interpolated the bands from 348 k-points that symmetry leaves distinct, and misses further points near the edges by about 1 meV.", "Each mass is that of one parabolic band with as many electrons and the same conductivity or Seebeck coefficient. Those are of the electrons alone, and count the undoped crystal's own among them.", "The values without an axis are for grains of all orientations side by side.", "While one sign of carrier conducts, the coefficient depends on how the relaxation time changes with energy, and not on its length. The second set of values has scattering in proportion to the density of states, which in doped crystals missed measurements by more, nearly always falling short, and sometimes had the wrong sign. Among undoped semimetals it had the measured sign in CoSi, NbP, NbAs, TaAs and ScAs, but on r²SCAN's bands not in Fe₂VAl.", "Doping only moves the Fermi level in the static crystal's bands, which is crude at 10²¹ per cm³. Phonon drag and polarons are left out, and whether the crystal can be so doped or so heated isn't calculated.", "The remaining notes are on the crystal's structure and ground state.", "Ho is calculated as trivalent, with its 4f electrons held in the core, so their moment and levels are left out. Its PAW file is pslibrary's, regenerated with an added f projector that was set by agreement with VASP."], "caution": "Some of these results are doubtful; see the notes after them.", "structure": {"cell": {"a": 7.019, "c": 4.212}, "sites": [["Li", "3f", 0.233, 0, 0], ["Ho", "3g", 0.5768, 0, 0.5], ["Ge", "1b", 0, 0, 0.5], ["Ge", "2c", "1/3", "2/3", 0]], "relaxed_in": "r²SCAN", "starting_structure": "a calculated one from the Materials Project"}, "values": {"net_doping_per_cm3": [1e+18, 1e+19, 1e+20, 1e+21], "seebeck_coefficient_microvolt_per_K": {"300 K": [-38, -41, -46, -13], "600 K": [-33, -36, -57, -27], "900 K": [-26, -28, -47, -42]}, "seebeck_coefficient_with_scattering_by_density_of_states_microvolt_per_K": {"300 K": [-61, -60, -35, 12], "600 K": [-60, -59, -48, 11], "900 K": [-52, -52, -46, 9]}, "seebeck_coefficient_by_axis_microvolt_per_K": {"a": {"300 K": [7, 3, -24, 9], "600 K": [27, 23, -10, 0], "900 K": [41, 39, 16, -25]}, "c": {"300 K": [-59, -61, -54, -18], "600 K": [-59, -61, -73, -33], "900 K": [-54, -56, -69, -46]}}, "conductivity_over_relaxation_time_1e18_per_ohm_m_s": {"300 K": [13, 13, 19, 60], "600 K": [18, 18, 22, 58], "900 K": [24, 24, 26, 55]}, "conductivity_over_relaxation_time_by_axis_1e18_per_ohm_m_s": {"a": {"300 K": [6.3, 6.3, 7.0, 15], "600 K": [8.2, 8.1, 8.2, 14], "900 K": [10, 10, 10, 14]}, "c": {"300 K": [26, 28, 44, 150], "600 K": [38, 38, 48, 150], "900 K": [50, 51, 57, 140]}}, "undoped_seebeck_coefficient_microvolt_per_K": {"300 K": -37, "600 K": -33, "900 K": -26}, "undoped_seebeck_coefficient_with_scattering_by_density_of_states_microvolt_per_K": {"300 K": -61, "600 K": -60, "900 K": -52}, "undoped_seebeck_coefficient_by_axis_microvolt_per_K": {"a": {"300 K": 8, "600 K": 27, "900 K": 42}, "c": {"300 K": -59, "600 K": -59, "900 K": -54}}, "undoped_conductivity_over_relaxation_time_1e18_per_ohm_m_s": {"300 K": 13, "600 K": 18, "900 K": 24}, "undoped_conductivity_over_relaxation_time_by_axis_1e18_per_ohm_m_s": {"a": {"300 K": 6.3, "600 K": 8.2, "900 K": 10}, "c": {"300 K": 26, "600 K": 38, "900 K": 50}}, "undoped_carriers_of_each_sign_per_cm3": {"300 K": 4.6e+19, "600 K": 8.4e+19, "900 K": 1.4e+20}, "fermi_level_above_the_conduction_band_bottom_eV": {"300 K": [0.1, 0.1, 0.15, 0.46], "600 K": [0.11, 0.11, 0.15, 0.45], "900 K": [0.12, 0.12, 0.16, 0.43]}, "conductivity_mass_in_electron_masses": {"300 K": [0.13, 0.13, 0.17, 0.47], "600 K": [0.18, 0.18, 0.21, 0.49], "900 K": [0.24, 0.24, 0.26, 0.51]}, "seebeck_mass_in_electron_masses": {"300 K": [0.43, 0.43, 0.44, 0.43], "600 K": [0.46, 0.46, 0.47, 0.46], "900 K": [0.49, 0.49, 0.5, 0.5]}, "highest_power_factor_over_relaxation_time_1e10_W_per_m_K2_s": {"300 K": 4.2, "600 K": 10, "900 K": 14}, "doping_at_that_power_factor_per_cm3": {"300 K": 1e+20, "600 K": 3e+20, "900 K": 4e+20}, "seebeck_coefficient_at_that_power_factor_microvolt_per_K": {"300 K": -45, "600 K": -58, "900 K": -60}, "overlap_of_these_bands_eV": 0.18}, "ground_state": {"method": "r²SCAN", "program": "our DFT code", "energy_above_hull_meV_per_atom": 0, "magnetic_order_without_4f_moments": "none"}, "notes_on_the_results": {"notes": ["The undoped crystal's own electrons and holes change the coefficient by 10 μV/K or more up to 10²⁰ per cm³ at 300 K, up to 10²⁰ at 600 K and up to 10²⁰ at 900 K, and the second set's often at heavier doping and lower temperature too. Those values hang on the overlap, and on giving electrons and holes the same relaxation time. r²SCAN can close a real gap. In our DFT code and without spin–orbit coupling, HSE06 gives these bands no gap.", "The bands have an overlap of 0.18 eV, against an overlap of 0.16 eV without spin–orbit coupling. A narrow gap or an overlap can change much with the method, and these results with it. The 4f electrons of Ho are held in the core. That leaves out their moments, which would scatter the carriers, and their levels, which may lie in the gap and trap them.", "Within 0.3 eV of their bottom, the conduction bands have minima at a point near k = (0.15, 0.13, 0) (6 valleys). Here k is in the reciprocal axes of the conventional cell. Valleys with a barrier of under 15 meV between them count as one.", "If the real crystal has a gap, even HSE06 may leave it too narrow or closed, since the structure was relaxed without one, which can move the bonds that set it.", "The undoped values hang on the overlap, and the coefficient above all on the assumption that electrons and holes have the same relaxation time.", "The highest power factor is sought among the dopings of 10¹⁷ to 10²¹ per cm³ that give the coefficient the carriers' own sign, and leave the Fermi level within 0.5 eV of the overlap. At 300, 600 and 900 K its coefficient is under 100 μV/K in size, so the carriers' own conduction of heat would leave a poor thermoelectric.", "The remaining notes are on the crystal's structure and ground state.", "Learned potentials relaxed some other structures of this formula and put them higher, and DFT didn't calculate them, so one may still be lower.", "The ground state's bands, in r²SCAN, touch or overlap only slightly, and that functional can close a real gap."]}, "run_times": {"this_property": ["VASP, r²SCAN single point, 2 runs (9 atoms): 76 s (45 k-points, light settings) and 4.8 min (360 k-points) on 4 vCPUs (AMD EPYC).", "VASP, r²SCAN single point with band energies (9 atoms, 360 k-points, bands at 315 k-points): 10 min on 16 vCPUs (AMD EPYC).", "VASP, r²SCAN+SOC single point with band energies, 4 runs (9 atoms, 360 k-points): from 27 min (bands at 30 k-points) to 75 min (bands at 204 k-points) on 16 vCPUs, summing to 3.0 h.", "BoltzTraP2, band interpolation and Boltzmann transport (9 atoms, 18 bands, 348 irreducible k-points): 30 s on 4 vCPUs (AMD EPYC).", "BoltzTraP2, band interpolation and search for valleys (9 atoms, 18 bands, 348 irreducible k-points): 21 s on 4 vCPUs (AMD EPYC).", "Together these used 51 vCPU-hours."]}}